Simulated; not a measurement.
{"formula": "VIrSn", "space_group": "F-43m", "property": "refractive index and optical absorption", "method": {"name": "r²SCAN by independent particles, moved to HSE06's gap, without excitons, local fields, phonons or spin–orbit coupling", "program": "dft", "known_error": "In our tests on 54 crystals with direct gaps over 1.2 eV, it missed the refractive index measured below the gap by 3% on average, while Abbe numbers were about a quarter too high, and absorption near the edge was often only half the measured."}, "notes": ["If p, d or f levels of Ir form a band edge, spin–orbit coupling mixes them, which can brighten a weak or forbidden transition, though not one that parity forbids.", "The onsets share the error of HSE06's gap. In our tests on nine compounds of Pd, Pt or Ir without moments, none an oxide, fluoride or chloride, HSE06 missed the measured gap by 0.3 eV on average, either way.", "Coordinates of k are in the reciprocal axes of the conventional cell.", "The remaining notes are on the crystal's structure and ground state.", "In an intermetallic compound, boride, carbide or silicide of a transition metal, the gap in r²SCAN can be too wide as well as too narrow."], "caution": "Some of these results are doubtful; see the notes after them.", "values": {"refractive_index_at_long_wavelengths": 4.87, "electronic_permittivity": 23.8, "refractive_index_at_589_nm": 5.57, "abbe_number": null, "onset_of_direct_absorption_at_1_per_μm_eV": 1.68, "onset_above_band_gap_eV": 0.43, "onset_of_direct_absorption_at_10_per_μm_eV": 1.68, "direct_absorption_at_589_nm_per_μm": 87, "efficiency_of_an_ideal_solar_cell_0.5_μm_thick_by_direct_absorption_percent": 20.0}, "structure": {"cell": {"a": 6.05}, "sites": [["V", "4a", 0, 0, 0], ["Ir", "4c", 0.25, 0.25, 0.25], ["Sn", "4b", 0.5, 0.5, 0.5]], "relaxed_in": "r²SCAN", "starting_structure": "a calculated one from the Alexandria database"}, "ground_state": {"method": "r²SCAN", "program": "dft", "energy_above_hull_meV_per_atom": 40, "magnetic_order": "none"}, "notes_on_the_results": {"notes": ["Every transition is moved up by 0.43 eV, which makes the least direct gap 1.68 eV, as in HSE06. The band gap in HSE06 is 1.25 eV, and without phonons nothing is absorbed between the two.", "The transition across r²SCAN's least direct gap, at a point near k = (0.9, 0.46, 0), is weak: its Kane energy 2|p|²/m is 0.59 eV, as a mean over polarisations. No transition at that point up to 3.0 eV higher has a mean Kane energy of 1 eV. But absorption is strong just above that gap, so the transition across the least direct gap doesn't describe the edge.", "Up to 9 eV, the mean ε₂, smoothed by 0.1 eV, has peaks of 59 at 1.9 eV, 23 at 4.6 eV and 9.4 at 7.1 eV.", "Light of 589 nm lies above the direct gap, so the index there is the real part of a complex one, which we haven't tested and which can change fast with the wavelength. The index doesn't rise from 656 nm to 486, where it is 6.38 and 2.84, so it has no Abbe number.", "Sunlight (AM1.5G) offers 37.5 mA/cm² above the band gap of 1.25 eV, of which a film 500 nm thick on a mirror, with no reflection at its front, absorbs 23.0 by direct transitions. With only the radiative loss of a perfect absorber with that gap, a film's efficiency would be 20.0%. With so indirect a gap a real film also absorbs with a phonon's help, as silicon does, and could be far more efficient.", "Spin–orbit coupling, which is left out, narrows the least direct gap by 0.25 eV, and may move the onsets by as much."]}, "run_times": {"this_property": ["HSE06 single point with band energies (3 atoms, 7×7×7 k-mesh, bands at 4 k-points): 17 s on 16 vCPUs (AMD EPYC).", "r²SCAN single point with independent-particle optics (3 atoms, 8×8×8 k-mesh, 44 bands, k·p interpolation between the k-points): 17 s on 4 vCPUs (AMD EPYC).", "r²SCAN single point with independent-particle optics (3 atoms, 8×8×8 k-mesh, 1 k-point for the optics, 15 empty bands): 7 s on 4 vCPUs (AMD EPYC).", "Together these used 6.1 vCPU-minutes."]}}